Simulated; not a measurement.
{"formula": "KNa(O2)2", "space_group": "P2/c", "property": "refractive index and optical absorption", "method": {"name": "r²SCAN by independent particles, moved to HSE06's gap, without excitons, local fields, phonons or spin–orbit coupling", "program": "dft", "known_error": "We have no test on magnets, and in our tests on 54 other crystals with direct gaps over 1.2 eV, it missed the refractive index measured below the gap by 3% on average."}, "notes": ["The onsets share the error of HSE06's gap. We have no test on such magnets, and in our tests on 44 magnetic insulators of 3d metals HSE06 missed the measured gap by 0.7 eV on average.", "The remaining notes are on the crystal's structure and ground state.", "Where the moments lie on non-metals, the gap in r²SCAN can be far narrower than a hybrid functional's.", "r²SCAN can choose the wrong magnetic order, or give one to a crystal that really has none."], "caution": "Some of these results are doubtful; see the notes after them.", "values": {"refractive_index_at_long_wavelengths": 1.55, "electronic_permittivity": 2.4, "refractive_index_at_589_nm": 1.66, "refractive_index_at_589_nm_by_polarisation": {"at 55° from c": 1.57, "along b": 1.62, "at 28° from a": 1.8}, "birefringence_at_long_wavelengths": 0.167, "birefringence_at_589_nm": 0.232, "abbe_number": null, "onset_of_direct_absorption_at_1_per_μm_eV": 2.54, "onset_above_band_gap_eV": 0.01, "onset_of_direct_absorption_at_10_per_μm_eV": 2.61, "direct_absorption_at_589_nm_per_μm": 0, "efficiency_of_an_ideal_solar_cell_0.5_μm_thick_by_direct_absorption_percent": 11.0}, "structure": {"cell": {"a": 7.001, "b": 3.937, "c": 7.51, "beta": 116.81}, "sites": [["K", "2e", 0, 0.1611, 0.25], ["Na", "2f", 0.5, 0.6515, 0.25], ["O", "4g", 0.2712, 0.1652, 0.0868], ["O", "4g", 0.2875, 0.3397, 0.942]], "relaxed_in": "r²SCAN", "starting_structure": "a calculated one from the Alexandria database"}, "ground_state": {"method": "r²SCAN", "program": "dft", "energy_above_hull_meV_per_atom": 20, "magnetic_order": "antiferromagnetic", "kind_of_order_is_decided_in_this_method": false}, "notes_on_the_results": {"notes": ["Every transition is moved up by 1.77 eV, which makes the least direct gap 2.54 eV, as in HSE06. That is also its band gap, to within 0.02 eV.", "The transition across r²SCAN's least direct gap is forbidden or nearly so: its Kane energy 2|p|²/m is under 0.01 eV. No transition at that point up to 3.0 eV higher has a mean Kane energy of 1 eV. But absorption is strong just above that gap, so the transition across the least direct gap doesn't describe the edge.", "The polarisations' onsets lie close together: their spread, from where one reaches 1 per μm to where all do, is 0.06 eV.", "Up to 10 eV, the mean ε₂, smoothed by 0.1 eV, has peaks of 1.8 at 2.7 eV, 1.7 at 3.0 eV, 0.57 at 4.4 eV and 3.6 at 7.3 eV.", "The mean index rises by 0.4563 from 656 to 486 nm, for an Abbe number of 1.5, which doesn't count, since the crystal absorbs at or near those wavelengths.", "The mean indices, the absorption, its onsets and the efficiency are from n and k averaged over the three principal polarisations, whose permittivities are the eigenvalues of the complex tensor. The electronic permittivity is the mean of those eigenvalues in the static limit, and so needn't be the mean index squared.", "Sunlight (AM1.5G) offers 5.8 mA/cm² above the band gap of 2.53 eV, of which a film 500 nm thick on a mirror, with no reflection at its front, absorbs 5.4. With only the radiative loss of a perfect absorber with that gap, a film's efficiency would be 11.0%. That is as uncertain as the absorption near the edge.", "The shift exceeds the gap that it corrects, so the strength of the absorption near the edge is uncertain. Where that absorption is strong, the index is uncertain too, even at long wavelengths. In a magnet one shift for all transitions is crude, and those within an ion's own shell, which colour many such crystals, are missing. Local fields, which are strong in a molecule or a molecular ion, would lower the index most along its bonds, and can halve the birefringence.", "The remaining notes are on the crystal's structure and ground state.", "The crystal's relaxation began in space group C2/m with 6 atoms in the primitive cell, and didn't keep that symmetry.", "The magnetic order is undecided, since the orders that were compared may have ended in different structures or states."]}, "run_times": {"this_property": ["HSE06 single point with band energies (24 atoms, 3×3×3 k-mesh, bands at 10 k-points, spin-polarised): 58 s on 16 vCPUs (Intel Xeon).", "r²SCAN single point with independent-particle optics (24 atoms, 320 k-points, 77 empty bands, k·p interpolation between the k-points, spin-polarised): 79 min on 16 vCPUs (Intel Xeon).", "r²SCAN single point with independent-particle optics (24 atoms, 320 k-points, 1 k-point for the optics, 32 empty bands, spin-polarised): 7.8 min on 4 vCPUs (Intel Xeon).", "Together these used 22 vCPU-hours."]}}